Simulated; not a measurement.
{"fragment": "I", "formula": "I", "covered_by": "F*, 12 in the cell, or 11.6 a nm²", "face": "Ir(111)", "about": "Part of a network of reactions for the thermal atomic layer deposition of Ir on itself. The slab was cut from the crystal at rev-vdW-DF2's lattice (a = 3.859 Å), and is 11.1 Å thick, with its lowest 67% of atoms held. In rev-vdW-DF2's tests of this slab with Cl, CO and an adatom, a finer k-mesh than the energies' moved an energy of adsorption by up to 0.02 eV (1.0%), a wider cell (where the site was the same) by 0.05 eV (2.3%), and more held layers by 0.06 eV (2.9%), where the percentages are of those energies' mean size.", "method": "Plane-wave PAW DFT in our DFT code. rev-vdW-DF2 made the structures and vibrations, from starts that learned potentials proposed, and r²SCAN+rVV10, optB88-vdW and RPBE are single points on those structures. optB88-vdW is close kin to rev-vdW-DF2, so their agreement shows little. RPBE has no dispersion, so it binds large fragments too weakly, to the slab and to each other. A star marks what is adsorbed. Energies are electronic, with no zero-point energy unless they say so. PET-MAD ran with D3 dispersion. The slab is Ir96, with its lowest 64 atoms held, in a cell of 1.03 nm² by 27.5 Å, with a dipole correction. Its k-mesh is 2×2 shifted for structures and 3×3 shifted for energies, which are extrapolated from a Gaussian smearing of 0.2 eV. Each energy had a search for lower electronic states. rev-vdW-DF2's also tested for a magnet, and the other methods have spin only where it found one. In a bond or a structure the slab's atoms are marked (s) and the layer's (l), and z is from the slab's highest atom under the layer alone. Atoms count as bonded within 1.22 times the sum of their covalent radii plus 0.1 Å, and hollows of different stacking aren't told apart. Wavenumbers are with the slab held still, so by the reduced mass the stretch of a bond to one of its atoms is too low, by up to about half where that atom is much the lighter. The layer is held still too, so the stretch of a heavy atom's bond to one of its light atoms can be several times too low. The layer's copies are spectators, and whatever the equation names is added to them. Every structure has that same count, which stay whole on the slab but are arranged anew, and its energy is taken against the layer alone, as its own search arranged it, which needn't be the lowest way. What is added can squeeze the spectators into the rest of a small cell, which can cost more than on a wide face at this coverage. Only a metal atom that is added, bare or in a complex, may bond to spectators, and not if one of its ligands is their like. Any other bond to one counts as another species, and so as another step. Whether such a layer would form, or last at a process's temperature, isn't tested here.", "the_layer_alone_in_rev-vdW-DF2": {"copies_by_their_bonds": {"F to 1 Ir": 12}}, "known_errors": ["Against 9 binding energies of H, O and small molecules on Ru, Rh and Ir, derived from measurements, the mean absolute error was 0.33 eV (29% of the mean size) in rev-vdW-DF2, 0.49 (43%) in r²SCAN+rVV10, 0.33 (29%) in optB88-vdW and 0.29 (25%) in RPBE. In rev-vdW-DF2, all of them were too strong. RPBE's error is mostly that of NH₃ and two alkanes, which it binds too weakly or not at all. In rev-vdW-DF2, 7 differences between them of over 0.2 eV (0.61 on average) were 25% off, and 100% had the right sign. So rev-vdW-DF2 missed our pass mark (0.2 eV and 25%, with differences under 50% off and 85% right in sign). Trends between faces are barely tested. No measured case had a halogen, a precursor or a large ligand, or was on Mo or a compound.", "That check is of clean faces. Among spectators only two values were checked, water's binding among O on Ru and CO's barrier to burning among O on Rh (with 0.44 of a layer, against the measured 0.5), and the mean absolute error was 0.18 eV (20% of the mean size) in rev-vdW-DF2, 0.33 (37%) in r²SCAN+rVV10, 0.18 (21%) in optB88-vdW and 0.27 (30%) in RPBE. These are too few for a pass.", "A lower arrangement may exist. A fragment that is no step's reactant has seldom had such a start.", "Of 161 random states and tops on covered faces, a search twice as long from another seed found one lower by over 0.1 eV for 29 (18%), by 1.12 eV at most, and only a higher one for 25. It found one for 1 of the 2 that had none.", "In 14 random cases with no spin in the narrower cells, VASP's r²SCAN+rVV10 gave the saddles' heights over their two ends within 0.008 eV of this program's on average (1.0% of their mean size), and 0.04 eV at worst."], "search": "The learned potential PET-MAD relaxed 72 starts, and then 32 changes to the lowest. Some were set aside, as it bonded to a spectator (8 starts). Another learned potential relaxed the lowest again. DFT relaxed 3 of the proposed structures.", "reaction": "I(g) → I*", "its_energy_eV": {"covered": {"rev-vdW-DF2": -3.66, "r²SCAN+rVV10": -3.89, "optB88-vdW": -3.6, "RPBE": -2.73, "range": "1.16 eV, 33% of their mean size (0.29 eV without RPBE)", "signs": "agree"}, "clean": {"rev-vdW-DF2": -3.13, "r²SCAN+rVV10": -3.35, "optB88-vdW": -3.02, "RPBE": -2.37}}, "rise_from_the_clean_face_eV": {"rev-vdW-DF2": -0.54, "r²SCAN+rVV10": -0.54, "optB88-vdW": -0.58, "RPBE": -0.36, "range": "0.22 eV, 44% of their mean size (0.04 eV without RPBE)", "signs": "agree"}, "in_rev-vdW-DF2": {"bonded": "I to 3 Ir", "bonded_on_the_clean_face": "I to 3 Ir", "bonds_to_the_slab_Å": {"I1–Ir(s)": [2.68, 2.69, 2.7]}, "bader_charge_e": 0.4, "work_function_eV": {"the_layer_alone": 8.29, "with_it": 7.57}, "wavenumbers_cm-1": "84 86 151", "to_the_nearest_spectators_Å": ["I1–F(l) 3.08", "I1–F(l) 3.09", "I1–F(l) 3.09"], "structure_Å": "I1 0.00 0.00 2.12; Ir(s) -0.01 -1.58 -0.05; Ir(s) -1.38 0.81 -0.05; Ir(s) 1.36 0.79 -0.06; F(l) -0.07 3.08 1.92; F(l) 2.67 -1.55 1.91; F(l) -2.67 -1.54 1.91"}, "run_times": ["a search for a fragment's layers with the learned potential PET-MAD (118 atoms): 2,085 s on 16 vCPUs (AMD EPYC).", "anneals by molecular dynamics, and relaxations with a learned potential, and not DFT (108 atoms): 127 s on one shared H100.", "relaxations with a learned potential, and not DFT, 2 runs (108 to 109 atoms): 1 s each on one shared H100.", "rev-vdW-DF2 relaxation of a slab in our DFT code, 7 runs (108 to 109 atoms): 71 to 156 s each on 16 vCPUs (AMD EPYC).", "rev-vdW-DF2 single point on a slab in our DFT code, with a search for lower electronic states, 3 runs (108 to 109 atoms): 63 to 1,095 s each on 16 vCPUs (AMD EPYC, Intel Xeon).", "a search for a fragment's poses with the learned potential PET-MAD (97 atoms): 98 s on 16 vCPUs (AMD EPYC).", "a search for a fragment's poses among spectators with the learned potential PET-MAD (109 atoms): 203 s on 16 vCPUs (AMD EPYC).", "r²SCAN+rVV10 single point on a slab in our DFT code, with a search for lower electronic states, 2 runs (108 to 109 atoms): 303 to 305 s each on 16 vCPUs (AMD EPYC).", "optB88-vdW single point on a slab in our DFT code, with a search for lower electronic states, 2 runs (108 to 109 atoms): 67 to 120 s each on 16 vCPUs (AMD EPYC).", "RPBE single point on a slab in our DFT code, with a search for lower electronic states, 2 runs (108 to 109 atoms): 52 to 176 s each on 16 vCPUs (AMD EPYC, Intel Xeon).", "rev-vdW-DF2 force constants of an adsorbate by finite differences in our DFT code (109 atoms): 193 s on 16 vCPUs (AMD EPYC)."]}